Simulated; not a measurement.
{"formula": "Cs2RbLaCl6", "space_group": "C2/m", "property": "refractive index and optical absorption", "method": {"name": "r²SCAN+rVV10 by independent particles, moved to HSE06's gap, without excitons, local fields, phonons or spin–orbit coupling", "program": "dft", "known_error": "In our tests on 54 crystals with direct gaps over 1.2 eV, it missed the refractive index measured below the gap by 3% on average, while Abbe numbers were about a quarter too high, and absorption near the edge was often only half the measured."}, "notes": ["r²SCAN+rVV10 misplaces the f levels of La, so the transitions from or to them are unreliable.", "The onsets rest on HSE06's gap, which is too narrow in such halides, and leave out excitons, which lower a real edge and so take back part of that error. In our tests on five, that gap lay from 1.5 eV under the measured edge of absorption to 0.3 above it.", "Coordinates of k are in the reciprocal axes of the conventional cell.", "The remaining notes are on the crystal's structure and ground state.", "The gap of a halide in r²SCAN+rVV10 is typically 25 to 35% too narrow, by our tests."], "caution": "Some of these results are doubtful; see the notes after them.", "structure": {"cell": {"a": 13.578, "b": 7.851, "c": 8.383, "beta": 122.95}, "sites": [["Cs", "4i", 0.2411, 0, 0.7345], ["Rb", "2a", 0, 0, 0], ["La", "2d", 0, 0.5, 0.5], ["Cl", "4i", 0.274, 0, 0.1739], ["Cl", "8j", 0.0643, 0.2533, 0.3362]], "relaxed_in": "r²SCAN+rVV10", "starting_structure": "a calculated one from the Alexandria database"}, "values": {"refractive_index_at_long_wavelengths": 1.6, "electronic_permittivity": 2.56, "refractive_index_at_589_nm": 1.62, "refractive_index_at_589_nm_by_polarisation": {"at 20° from a": 1.62, "along b": 1.62, "at 12° from c": 1.63}, "birefringence_at_long_wavelengths": 0.01, "birefringence_at_589_nm": 0.011, "abbe_number": 46, "onset_of_direct_absorption_at_1_per_μm_eV": 6.69, "onset_above_band_gap_eV": 0.2, "onset_of_direct_absorption_at_10_per_μm_eV": 6.75, "direct_absorption_at_589_nm_per_μm": 0, "efficiency_of_an_ideal_solar_cell_0.5_μm_thick_by_direct_absorption_percent": 0.0}, "ground_state": {"method": "r²SCAN+rVV10", "program": "dft", "energy_above_hull_meV_per_atom": 45, "magnetic_order": "none"}, "notes_on_the_results": {"notes": ["Every transition is moved up by 1.15 eV, which makes the least direct gap 6.59 eV, as in HSE06. The band gap in HSE06 is 6.49 eV, and without phonons nothing is absorbed between the two.", "The transition across r²SCAN+rVV10's least direct gap, at the zone-boundary point k = (0, 0, 0.5), is forbidden or nearly so: its Kane energy 2|p|²/m is under 0.01 eV. The first transition at that point whose mean Kane energy is 1 eV or more lies 0.91 eV higher.", "The polarisations' onsets lie close together: their spread, from where one reaches 1 per μm to where all do, is 0.02 eV.", "Up to 14 eV, the mean ε₂, smoothed by 0.1 eV, has peaks of 1.1 at 6.9 eV, 4.4 at 7.7 eV, 3.5 at 9.4 eV and 2.3 at 13.1 eV.", "Spin–orbit coupling, which is left out, narrows the band gap by 0.07 eV, and may move the onsets by as much."]}, "run_times": {"this_property": ["HSE06 single point with band energies (10 atoms, 16 k-points, bands at 3 k-points): 23 s on 16 vCPUs (Intel Xeon).", "r²SCAN+rVV10 single point with independent-particle optics (10 atoms, 48 k-points, 116 bands, k·p interpolation between the k-points): 1.7 min on 4 vCPUs (Intel Xeon).", "r²SCAN+rVV10 single point with independent-particle optics (10 atoms, 48 k-points, 1 k-point for the optics, 46 empty bands): 59 s on 4 vCPUs (Intel Xeon).", "Together these used 17 vCPU-minutes."]}}